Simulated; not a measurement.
{"formula": "SnGe3Te4", "space_group": "R3m", "property": "surface energy and work function", "of": {"face": "(1 0 -1 1)", "terminations": ["Ge, with Sn at 0.11 Å beneath it as cut", "2 Te, with 2 Ge at 0.21 Å beneath it as cut"]}, "method": {"name": "r²SCAN+rVV10 on a slab", "program": "dft", "known_error": "In our r²SCAN tests, work functions were 0.2 eV too low on average and up to 0.7 (37 faces of 16 crystals), and five elements' mean surface energies within 21% of measurement; compounds' are untested."}, "notes": ["The surface stress is rough: in our test on one face of a metal, it went from 0.8 to 1.9 N/m with the mesh and the thickness.", "The slab's two sides differ, so its energy and stress are their means, and any pair of numbers is in the order of the terminations.", "The slab is bare and stoichiometric. A learned potential (PET-OMat) chose its cut and starting positions, from which r²SCAN+rVV10 relaxed it, with its middle held. A reconstruction may have been missed, and no other thickness was tried.", "The values leave out spin–orbit coupling.", "The remaining notes are on the crystal's structure and ground state.", "The ground state's two gaps alone don't show whether spin–orbit coupling has inverted the bands."], "caution": "Some of these results are doubtful; see the notes after them.", "structure": {"cell": {"a": 8.494, "c": 11.069}, "sites": [["Sn", "3a", 0, 0, 0], ["Ge", "9b", 0.1666, 0.8334, 0.315], ["Te", "3a", 0, 0, 0.5189], ["Te", "9b", 0.1694, 0.8306, 0.8517]], "relaxed_in": "r²SCAN+rVV10", "starting_structure": "an ordered model of a disordered alloy, made by putting other elements into a structure from the Materials Project or the Crystallography Open Database and relaxing it with the learned potential PET-OMat", "slab": {"atoms": 24, "thickness_A": 18.4, "surface_cell": {"a": 6.14, "b": 6.14, "gamma": 92.4}}}, "values": {"mean_surface_energy_J_per_m2": 0.36, "work_function_eV": null, "mean_tensile_surface_stress_averaged_over_directions_N_per_m": 0.0, "outer_atoms_move_out_from_slab_middle_A": [{"Ge": -0.41}, {"Te": {"least": -0.19, "greatest": 0.03}}]}, "ground_state": {"method": "r²SCAN+rVV10", "program": "dft", "energy_above_hull_meV_per_atom": 38, "magnetic_order": "none"}, "notes_on_the_results": {"notes": ["The crystal has next to no gap, but the slab has one of 0.42 eV, and its Fermi level is taken at the middle of that. So its levels are unreliable, and aren't given as values.", "The atoms of so soft a crystal can stay where the learned potential left them, with forces under the limit, so the outer atoms' moves are unsure.", "The cut breaks 2.7 Ge–Te (2.84 Å) and 2.7 Sn–Te (2.98 Å) bonds per nm², besides 5.3 Ge–Te (3.34 Å) contacts, for the two new faces together.", "Another cut of this face gives 0.37 J/m², as the mean of its two sides.", "The remaining notes are on the crystal's structure and ground state.", "In r²SCAN+rVV10, a gap as narrow as this crystal's is often half the real one, or less."]}, "run_times": {"this_property": ["The learned potential PET-OMat, first guess at the structure, which DFT may not use (8 atoms): 8 s on 4 vCPUs (Intel Xeon).", "The learned potential PET-OMat, screening and relaxations of candidate slabs, 3 runs (at most 128 atoms): from 41 s (1 face) to 3.1 min (12 faces) on 16 vCPUs, summing to 4.6 min.", "r²SCAN+rVV10 relaxation in a fixed cell, 6 runs (cell with vacuum): from 53 s (24 atoms, 30 k-points, 5 steps) to 2.0 min (24 atoms, 30 k-points, 6 steps) on 16 vCPUs (AMD EPYC), summing to 8.4 min.", "r²SCAN+rVV10 single point, 10 runs: from 26 s (8 atoms, 891 k-points) to 1.7 min (48 atoms, 35 k-points, cell with vacuum) on 16 vCPUs (AMD EPYC), summing to 11 min.", "r²SCAN+rVV10 single point with band energies, 6 runs (cell with vacuum): from 63 s (24 atoms, 81 k-points, bands at 13 k-points) to 2.1 min (24 atoms, 63 k-points, bands at 20 k-points) on 16 vCPUs (AMD EPYC), summing to 9.5 min.", "Together these used 8.9 vCPU-hours.", "These runs were for 6 cuts of its faces together."]}}